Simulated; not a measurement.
{"series": "Ions by the loss of F from GaFX, in the gas", "what_changes": "the ligand X", "about": "These values are gathered from the members' own records, and the series may have further members that aren't given here. A pair of members is compared in the methods that have both. The methods disagree on it if two put it in opposite orders, each by more than any stated margin, and it's otherwise too close to tell if one is within that margin. Signs are counted likewise. A percentage is null where the mean size is within the margin. Agreement between methods doesn't show that they're right.", "quantities": [{"quantity": "the threshold at 0 K of dissociative attachment, with the electron on what is lost, in eV", "methods_and_checks": ["A threshold is the least energy that an electron has to bring for the parts at rest, with no barrier or resonance calculated, and a negative one means that the step gives out energy. Single points in PySCF, in a triple-zeta basis with diffuse functions (quadruple zeta for CCSD(T)), on ωB97X-D3(BJ) structures, with a shared spin–orbit shift and, unless the value is vertical, zero-point energy. A member may never have been made. Each ion has the lowest form that any start reached. Other isomers weren't searched for, and may lie lower. Thresholds of attachment aren't checked against measurements."], "members": [{"member": "e⁻ + GaHF → GaH + F⁻ (X = H)", "ωB97M-V": 0.62, "PBE0-D3(BJ)": 0.78, "r²SCAN-D4": 0.97, "B2GP-PLYP-D3(BJ)": 0.7, "CCSD(T)": 0.65}, {"member": "e⁻ + GaMeF → GaMe + F⁻ (X = Me)", "ωB97M-V": 0.64, "PBE0-D3(BJ)": 0.79, "r²SCAN-D4": 0.96, "B2GP-PLYP-D3(BJ)": 0.7, "CCSD(T)": 0.66}, {"member": "e⁻ + GaF2 → GaF + F⁻ (X = F)", "ωB97M-V": -0.52, "PBE0-D3(BJ)": -0.34, "r²SCAN-D4": -0.19, "B2GP-PLYP-D3(BJ)": -0.43, "CCSD(T)": -0.45}, {"member": "e⁻ + GaFCl → GaCl + F⁻ (X = Cl)", "ωB97M-V": -0.33, "PBE0-D3(BJ)": -0.17, "r²SCAN-D4": -0.02, "B2GP-PLYP-D3(BJ)": -0.27, "CCSD(T)": -0.27}, {"member": "e⁻ + GaFBr → GaBr + F⁻ (X = Br)", "ωB97M-V": -0.25, "PBE0-D3(BJ)": -0.11, "r²SCAN-D4": 0.05, "B2GP-PLYP-D3(BJ)": -0.21, "CCSD(T)": -0.21}, {"member": "e⁻ + GaFI → GaI + F⁻ (X = I)", "ωB97M-V": -0.11, "PBE0-D3(BJ)": 0.02, "r²SCAN-D4": 0.18, "B2GP-PLYP-D3(BJ)": -0.08, "CCSD(T)": -0.07}, {"member": "e⁻ + GaF(NH2) → Ga(NH2) + F⁻ (X = NH2, amido)", "ωB97M-V": 0.09, "PBE0-D3(BJ)": 0.25, "r²SCAN-D4": 0.4, "B2GP-PLYP-D3(BJ)": 0.16, "CCSD(T)": 0.15}, {"member": "e⁻ + GaF(OH) → Ga(OH) + F⁻ (X = OH, hydroxo)", "ωB97M-V": -0.22, "PBE0-D3(BJ)": -0.04, "r²SCAN-D4": 0.11, "B2GP-PLYP-D3(BJ)": -0.15, "CCSD(T)": -0.16}], "agreement": {"margin": 0.05, "all methods": {"on_each_member's_sign": {"agree": 4, "disagree": 2, "too_close_to_tell": 2}, "on_each_pair's_order": {"agree": 26, "disagree": 0, "too_close_to_tell": 2}}, "PBE0-D3(BJ) against ωB97M-V": {"on_each_member's_sign": {"agree": 6, "disagree": 0, "too_close_to_tell": 2}, "on_each_pair's_order": {"agree": 26, "disagree": 0, "too_close_to_tell": 2}, "mean_difference": 0.158, "mean_absolute_difference_as_percent_of_the_mean_size": 45.3, "mean_absolute_difference_in_changes_between_members_as_percent_of_their_mean_size": 4.1}, "r²SCAN-D4 against ωB97M-V": {"on_each_member's_sign": {"agree": 4, "disagree": 2, "too_close_to_tell": 2}, "on_each_pair's_order": {"agree": 26, "disagree": 0, "too_close_to_tell": 2}, "mean_difference": 0.318, "mean_absolute_difference_as_percent_of_the_mean_size": 91.4, "mean_absolute_difference_in_changes_between_members_as_percent_of_their_mean_size": 4.6}, "B2GP-PLYP-D3(BJ) against ωB97M-V": {"on_each_member's_sign": {"agree": 8, "disagree": 0}, "on_each_pair's_order": {"agree": 26, "disagree": 0, "too_close_to_tell": 2}, "mean_difference": 0.0625, "mean_absolute_difference_as_percent_of_the_mean_size": 18.0, "mean_absolute_difference_in_changes_between_members_as_percent_of_their_mean_size": 4.7}, "CCSD(T) against ωB97M-V": {"on_each_member's_sign": {"agree": 8, "disagree": 0}, "on_each_pair's_order": {"agree": 26, "disagree": 0, "too_close_to_tell": 2}, "mean_difference": 0.0475, "mean_absolute_difference_as_percent_of_the_mean_size": 13.7, "mean_absolute_difference_in_changes_between_members_as_percent_of_their_mean_size": 4.1}}}, {"quantity": "the threshold at 0 K of dissociative ionisation, in eV", "methods_and_checks": ["A threshold is the least energy that an electron has to bring for the parts at rest, with no barrier or resonance calculated, and a negative one means that the step gives out energy. Single points in PySCF, in a triple-zeta basis with diffuse functions (quadruple zeta for CCSD(T)), on ωB97X-D3(BJ) structures, with a shared spin–orbit shift and, unless the value is vertical, zero-point energy. A member may never have been made. Each ion has the lowest form that any start reached. Other isomers weren't searched for, and may lie lower. The check that follows covers only the members that are marked as within it. On 16 measured thresholds of dissociative ionisation (of halomethanes, three hydrides and three carbonyls), ωB97M-V is off by a mean of 0.25 eV (2.1%), which passes the limit of 3% that was set beforehand, as do its trends."], "members": [{"member": "e⁻ + GaHF → GaH⁺ + F + 2 e⁻ (X = H)", "ωB97M-V": 12.4, "PBE0-D3(BJ)": 12.36, "r²SCAN-D4": 12.6, "B2GP-PLYP-D3(BJ)": 12.41, "CCSD(T)": 12.49}, {"member": "e⁻ + GaMeF → GaMe⁺ + F + 2 e⁻ (X = Me)", "ωB97M-V": 11.79, "PBE0-D3(BJ)": 11.73, "r²SCAN-D4": 11.97, "B2GP-PLYP-D3(BJ)": 11.81, "CCSD(T)": 11.89}, {"member": "e⁻ + GaF2 → GaF⁺ + F + 2 e⁻ (X = F)", "ωB97M-V": 13.44, "PBE0-D3(BJ)": 13.37, "r²SCAN-D4": 13.58, "B2GP-PLYP-D3(BJ)": 13.44, "CCSD(T)": 13.51}, {"member": "e⁻ + GaFCl → GaCl⁺ + F + 2 e⁻ (X = Cl)", "ωB97M-V": 12.93, "PBE0-D3(BJ)": 12.87, "r²SCAN-D4": 13.1, "B2GP-PLYP-D3(BJ)": 12.93, "CCSD(T)": 13.01}, {"member": "e⁻ + GaFBr → GaBr⁺ + F + 2 e⁻ (X = Br)", "ωB97M-V": 12.68, "PBE0-D3(BJ)": 12.63, "r²SCAN-D4": 12.88, "B2GP-PLYP-D3(BJ)": 12.68, "CCSD(T)": 12.76}, {"member": "e⁻ + GaFI → GaI⁺ + F + 2 e⁻ (X = I)", "ωB97M-V": 12.3, "PBE0-D3(BJ)": 12.26, "r²SCAN-D4": 12.51, "B2GP-PLYP-D3(BJ)": 12.29, "CCSD(T)": 12.36}, {"member": "e⁻ + GaF(NH2) → Ga(NH2)⁺ + F + 2 e⁻ (X = NH2, amido)", "ωB97M-V": 11.93, "PBE0-D3(BJ)": 11.92, "r²SCAN-D4": 12.21, "B2GP-PLYP-D3(BJ)": 12.03, "CCSD(T)": 12.09}, {"member": "e⁻ + GaF(OH) → Ga(OH)⁺ + F + 2 e⁻ (X = OH, hydroxo)", "ωB97M-V": 12.75, "PBE0-D3(BJ)": 12.67, "r²SCAN-D4": 12.89, "B2GP-PLYP-D3(BJ)": 12.78, "CCSD(T)": 12.86}], "agreement": {"margin": 0.05, "all methods": {"on_each_member's_sign": {"agree": 8, "disagree": 0}, "on_each_pair's_order": {"agree": 27, "disagree": 0, "too_close_to_tell": 1}}, "PBE0-D3(BJ) against ωB97M-V": {"on_each_member's_sign": {"agree": 8, "disagree": 0}, "on_each_pair's_order": {"agree": 27, "disagree": 0, "too_close_to_tell": 1}, "mean_difference": -0.0513, "mean_absolute_difference_as_percent_of_the_mean_size": 0.4, "mean_absolute_difference_in_changes_between_members_as_percent_of_their_mean_size": 3.9}, "r²SCAN-D4 against ωB97M-V": {"on_each_member's_sign": {"agree": 8, "disagree": 0}, "on_each_pair's_order": {"agree": 27, "disagree": 0, "too_close_to_tell": 1}, "mean_difference": 0.19, "mean_absolute_difference_as_percent_of_the_mean_size": 1.5, "mean_absolute_difference_in_changes_between_members_as_percent_of_their_mean_size": 7.9}, "B2GP-PLYP-D3(BJ) against ωB97M-V": {"on_each_member's_sign": {"agree": 8, "disagree": 0}, "on_each_pair's_order": {"agree": 28, "disagree": 0}, "mean_difference": 0.0187, "mean_absolute_difference_as_percent_of_the_mean_size": 0.2, "mean_absolute_difference_in_changes_between_members_as_percent_of_their_mean_size": 5.4}, "CCSD(T) against ωB97M-V": {"on_each_member's_sign": {"agree": 8, "disagree": 0}, "on_each_pair's_order": {"agree": 28, "disagree": 0}, "mean_difference": 0.0938, "mean_absolute_difference_as_percent_of_the_mean_size": 0.7, "mean_absolute_difference_in_changes_between_members_as_percent_of_their_mean_size": 5.3}}}, {"quantity": "the threshold at 0 K of dissociative attachment, with the electron on what remains, in eV", "methods_and_checks": ["A threshold is the least energy that an electron has to bring for the parts at rest, with no barrier or resonance calculated, and a negative one means that the step gives out energy. Single points in PySCF, in a triple-zeta basis with diffuse functions (quadruple zeta for CCSD(T)), on ωB97X-D3(BJ) structures, with a shared spin–orbit shift and, unless the value is vertical, zero-point energy. A member may never have been made. Each ion has the lowest form that any start reached. Other isomers weren't searched for, and may lie lower. Thresholds of attachment aren't checked against measurements."], "members": [{"member": "e⁻ + GaHF → GaH⁻ + F (X = H)", "ωB97M-V": 3.9, "PBE0-D3(BJ)": 3.8, "r²SCAN-D4": 3.96, "B2GP-PLYP-D3(BJ)": 3.99, "CCSD(T)": 3.89}, {"member": "e⁻ + GaFCl → GaCl⁻ + F (X = Cl)", "ωB97M-V": 2.85, "PBE0-D3(BJ)": 2.78, "r²SCAN-D4": 2.95, "B2GP-PLYP-D3(BJ)": 2.92, "CCSD(T)": 2.88}, {"member": "e⁻ + GaFBr → GaBr⁻ + F (X = Br)", "ωB97M-V": 2.8, "PBE0-D3(BJ)": 2.73, "r²SCAN-D4": 2.9, "B2GP-PLYP-D3(BJ)": 2.87, "CCSD(T)": 2.82}, {"member": "e⁻ + GaFI → GaI⁻ + F (X = I)", "ωB97M-V": 2.74, "PBE0-D3(BJ)": 2.68, "r²SCAN-D4": 2.85, "B2GP-PLYP-D3(BJ)": 2.82, "CCSD(T)": 2.77}], "agreement": {"margin": 0.05, "all methods": {"on_each_member's_sign": {"agree": 4, "disagree": 0}, "on_each_pair's_order": {"agree": 4, "disagree": 0, "too_close_to_tell": 2}}, "PBE0-D3(BJ) against ωB97M-V": {"on_each_member's_sign": {"agree": 4, "disagree": 0}, "on_each_pair's_order": {"agree": 4, "disagree": 0, "too_close_to_tell": 2}, "mean_difference": -0.075, "mean_absolute_difference_as_percent_of_the_mean_size": 2.4, "mean_absolute_difference_in_changes_between_members_as_percent_of_their_mean_size": 3.4}, "r²SCAN-D4 against ωB97M-V": {"on_each_member's_sign": {"agree": 4, "disagree": 0}, "on_each_pair's_order": {"agree": 4, "disagree": 0, "too_close_to_tell": 2}, "mean_difference": 0.0925, "mean_absolute_difference_as_percent_of_the_mean_size": 3.0, "mean_absolute_difference_in_changes_between_members_as_percent_of_their_mean_size": 4.2}, "B2GP-PLYP-D3(BJ) against ωB97M-V": {"on_each_member's_sign": {"agree": 4, "disagree": 0}, "on_each_pair's_order": {"agree": 4, "disagree": 0, "too_close_to_tell": 2}, "mean_difference": 0.0775, "mean_absolute_difference_as_percent_of_the_mean_size": 2.5, "mean_absolute_difference_in_changes_between_members_as_percent_of_their_mean_size": 2.0}, "CCSD(T) against ωB97M-V": {"on_each_member's_sign": {"agree": 4, "disagree": 0}, "on_each_pair's_order": {"agree": 4, "disagree": 0, "too_close_to_tell": 2}, "mean_difference": 0.0175, "mean_absolute_difference_as_percent_of_the_mean_size": 0.7, "mean_absolute_difference_in_changes_between_members_as_percent_of_their_mean_size": 3.7}}}]}